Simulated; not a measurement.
{"formula": "LaPdAuIn", "space_group": "R3m", "property": "relaxed structure and formation energy", "method": {"name": "r²SCAN", "program": "dft", "known_error": "On alloys and other crystals with few anions or none in our tests, it missed measured formation enthalpies by 0.05 eV per atom and volumes by 1.5% on average. Its competing phases and elements may have used any of our builds. Put on one zero, their energies agreed within 0.13 meV per atom in nine of ten, but about one magnetic run in fifty ended in another state."}, "notes": ["A learned potential took the relaxation's first steps, and DFT finished it. No distortion of lower symmetry was looked for, except any that an order of spins or orbitals brings, so the crystal may be unstable against one.", "The values with spin–orbit coupling rest on a further run, with no atom moved. All the others leave it out.", "The hull is built from a list of measured and predicted phases of these elements, in the same method. Most of those were relaxed by a learned potential and then loosely by DFT, which in a few left the potential's cell as it was.", "In our tests the cohesive energies of 22 transition metals missed by 0.4 eV per atom on average, and a compound carries its elements' errors in proportion.", "The states at the Fermi level are averaged over about 0.1 eV.", "The formation energy is relative to double hcp La, fcc Pd (ferromagnetic in r²SCAN, unlike the real metal; the moments lower that metal by about 10 meV per Pd atom), fcc Au and tetragonal In.", "Our list of phases has no other structure of this formula, so none was compared."], "structure": {"cell": {"a": 4.751, "c": 14.229}, "sites": [["La", "3a", 0, 0, 0], ["Pd", "3a", 0, 0, 0.2071], ["Au", "3a", 0, 0, 0.7791], ["In", "3a", 0, 0, 0.5183]], "relaxed_in": "r²SCAN", "before_relaxation": {"source": "a calculated one from the Alexandria database", "space_group": "R3m", "cell": {"a": 4.809, "c": 14.006}, "sites": [["La", "3a", 0, 0, 0], ["Pd", "3a", 0, 0, 0.2123], ["Au", "3a", 0, 0, 0.7758], ["In", "3a", 0, 0, 0.5174]]}}, "values": {"formation_energy_eV_per_atom": -0.79, "energy_above_hull_meV_per_atom": 44, "cohesive_energy_eV_per_atom": 4.25, "band_gap_eV": 0.0, "states_at_fermi_level_per_eV_per_atom": 0.61, "unenhanced_sommerfeld_coefficient_mJ_per_K2_per_mol_of_atoms": 1.44, "density_g_per_cm3": 9.98, "volume_Å3_per_atom": 23.18, "magnetic_order": "none", "formation_energy_with_spin_orbit_eV_per_atom": -0.796, "band_gap_with_spin_orbit_eV": 0.0, "states_at_fermi_level_with_spin_orbit_per_eV_per_atom": 0.61, "dimensions_of_bonding": 3, "is_polar": true, "nearest_neighbours_Å": {"Pd–In": 2.76, "Au–In": 2.93, "La–Pd": 2.95}, "neighbours": {"La": "4 Pd (1 at 2.95 and 3 at 3.28 Å), 4 Au (1 at 3.14 and 3 at 3.18 Å) and 3 In at 3.46 Å", "Pd": "3 In at 2.76 Å, 4 La (1 at 2.95 and 3 at 3.28 Å) and 3 Au at 3.06 Å", "Au": "3 In at 2.93 Å, 3 Pd at 3.06 Å and 4 La (1 at 3.14 and 3 at 3.18 Å)", "In": "3 Pd at 2.76 Å, 3 Au at 2.93 Å and 3 La at 3.46 Å"}, "lowest_mixture_of_other_formulas": [{"formula": "LaPd3In2", "space_group": "Pnma", "share_of_atoms": 0.5, "formation_energy_eV_per_atom": -0.795, "structure_is_by_analogy": true}, {"formula": "LaAu2", "space_group": "Imma", "share_of_atoms": 0.25, "formation_energy_eV_per_atom": -0.883, "structure_is_from": "the Materials Project"}, {"formula": "LaAuIn", "space_group": "P-62m", "share_of_atoms": 0.25, "formation_energy_eV_per_atom": -0.866, "structure_is_from": "the Materials Project"}], "energy_above_that_mixture_meV_per_atom": 44}, "notes_on_the_results": {"notes": ["No lower state came from starting with parallel spins."]}, "run_times": {"relaxation_and_ground_state": ["The learned potential PET-MAD, first guess at the structure, which DFT may not use (4 atoms): 11 s on 4 vCPUs (Intel Xeon).", "r²SCAN single point, 4 runs (4 atoms): from 7 s (432 k-points, light settings) to 14 s (432 k-points, spin-polarised, light settings) on 4 vCPUs (AMD EPYC), summing to 42 s.", "r²SCAN relaxation (4 atoms, 448 k-points, 5 steps): 17 s on 4 vCPUs (AMD EPYC).", "r²SCAN relaxation (4 atoms, 14×14×14 k-mesh, 7 steps): 26 s on 16 vCPUs (AMD EPYC).", "r²SCAN single point with band energies (4 atoms, 448 k-points, bands at 278 k-points): 17 s on 4 vCPUs (AMD EPYC).", "r²SCAN single point with density of states (4 atoms, 1,600 k-points): 23 s on 4 vCPUs (AMD EPYC).", "r²SCAN+SOC single point with density of states (4 atoms, 1,600 k-points): 21 s on 16 vCPUs (AMD EPYC).", "Together these used 20 vCPU-minutes."]}}